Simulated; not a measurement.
{"material": "LaIr₂ on GaN(10-10)", "family": "contacts to nitride semiconductors", "design": {"semiconductor": "GaN", "face": "(10-10)", "contact": "LaIr2"}, "name": "LaIr₂ on GaN(10-10)", "semiconductor": "GaN", "semiconductor_face": "(10-10)", "contact": "LaIr2", "contact_structure": "relaxed from COD 2310884", "contact_space_group": "Fd-3m", "spin": "none, so any magnetic order is left out", "terminating_element": null, "segregated_element": null, "method": "Periodic cells of alternating semiconductor and contact, each with two interfaces and its own orientation of the contact, which takes the strain. The learned potential PET-MAD chose each cell's endings and arrangement. Our DFT code then relaxed all but the semiconductor's middle in r²SCAN (PAW, 480 eV). A barrier joins r²SCAN's Fermi level to the bulk's HSE06 band edges through the electrostatic potential in that middle, with spin–orbit coupling in the valence edge. It and the interface energy are means of the cell's two interfaces. The interface energy is against the bulk semiconductor and the strained contact, whose strain energy is the learned potential's, at the chemical potentials given, which are in the middle of any range that is left free, and against the pure element for any added atoms. That with no reservoir has each cell at the potentials that favour it least, of those that the two crystals allow. A relaxation has settled once its forces are under 0.12 eV/Å and the next step promises under 0.03 eV, or once they are under 0.35 eV/Å and two steps have gained under 0.03 eV.", "check_against_measurements": {"summary": "This method failed its comparison with measurements on such contacts. Against published electron barriers of 13 contacts on GaN and AlN, it was 1.16 eV off (root mean square), though studies of n-type and p-type layers differ by more than that among themselves. Within one study, the difference between two contacts was 1.00 eV off, which is worse than the 0.42 eV of predicting none. AlGaN₂, BN, most compounds and interface energies are unchecked. That comparison came before the search was made to favour stoichiometric faces, and a rerun of most of its cases was still worse than predicting none. The calculated gaps of GaN and AlN are 3.15 and 5.61 eV, against a measured 3.43 (Liu et al., MRS Proceedings) and 6.02 (Physical Review B 82, 075208, 2010). So these values are this method's, and aren't known to be a real contact's.", "properties": {}}, "notes": ["with one cell, the barrier is that of the arrangement found, and another search could give a different one", "every interface is clean and at 0 K; the search lets the outer 3 to 4 Å of each crystal mix, which for a reactive metal can take up most or all of the contact, as that may be only 11 Å thick", "the search is short and can miss the lowest arrangement, and the barriers have no image lowering or band bending", "the k-mesh is shifted to leave out the zone's centre, so states at a band's very edge aren't sampled; a negative barrier means that the Fermi level lies in the band, and its size is rough", "VASP supplied the band edges' small steps from the k-mesh to the true extrema, and the spin–orbit shift", "in choosing the cells, any more or less N than a stoichiometric face has was priced at whichever end of the semiconductor's range of chemical potentials favours it least"], "electron_barrier_eV": 1.51, "hole_barrier_eV": 1.64, "hse06_band_gap_eV": 3.15, "interface_energy_J_per_m2": 1.13, "interface_energy_with_no_reservoir_J_per_m2": 1.61, "values_are": "means over the cells", "cells_without_a_result": 0, "barrier_standard_error_eV": 0.27, "barrier_standard_error_is": "from the 0.27 eV by which such a contact's cells usually scatter", "chemical_potentials_against_the_elements_eV": {"Ga": -0.65, "N": -0.65, "La": -1.18, "Ir": -0.59}, "cells": [{"contact_face": "(111)", "contact_strains_percent": [1.4, -4.6], "area_angstrom2": 49.7, "formula": "Ga47Ir26La15N48", "electron_barrier_eV": 1.51, "hole_barrier_eV": 1.64, "interface_energy_J_per_m2": 1.13, "rough_electron_barriers_at_the_semiconductors_upper_and_lower_faces_from_the_field_in_its_middle_eV": [1.37, 1.65], "k_mesh": [6, 4, 1], "largest_force_eV_per_angstrom": 0.089, "relaxation_settled": true, "thickest_mixed_layer_angstrom": 0.0, "contact_atoms": 41, "contact_atoms_over_3.6_angstrom_from_the_semiconductors": 30, "structure_from_the_learned_potential": {"lattice_angstrom": [[0.0, 5.194, 0.0], [-9.565, 0.0, 0.0], [4.364, 0.151, 38.661]], "species": ["Ir", "Ir", "Ir", "Ir", "Ir", "Ir", "La", "La", "Ir", "Ir", "La", "La", "N", "Ga", "N", "Ga", "N", "Ga", "N", "N", "Ga", "N", "Ga", "Ga", "N", "Ga", "N", "Ga", "N", "N", "Ga", "N", "Ga", "N", "Ga", "Ga", "N", "Ga", "N", "Ga", "N", "Ga", "N", "Ga", "N", "Ga", "N", "Ga", "N", "Ga", "N", "Ga", "N", "Ga", "N", "Ga", "N", "Ga", "N", "Ga", "N", "Ga", "N", "Ga", "N", "Ga", "N", "Ga", "N", "Ga", "N", "Ga", "N", "Ga", "N", "Ga", "N", "Ga", "N", "Ga", "N", "Ga", "N", "Ga", "N", "Ga", "Ga", "N", "N", "N", "N", "Ga", "Ga", "N", "Ga", "Ga", "Ga", "N", "N", "Ga", "N", "N", "N", "N", "Ga", "Ga", "Ga", "La", "La", "Ir", "Ir", "La", "Ir", "Ir", "Ir", "Ir", "Ir", "Ir", "La", "La", "Ir", "Ir", "La", "La", "Ir", "Ir", "Ir", "Ir", "Ir", "Ir", "La", "La", "Ir", "Ir", "La", "La"], "cartesian_positions_angstrom": [[-0.338, 1.492, -14.884], [-0.343, 4.09, -14.809], [-2.759, 2.788, -14.776], [-5.186, 4.099, -14.663], [-5.178, 1.486, -14.621], [-7.512, 0.211, -14.515], [-2.785, 0.181, -13.329], [-7.354, 2.845, -12.609], [-9.27, 0.244, -12.538], [-4.318, 2.804, -12.438], [-1.068, 2.77, -12.062], [-4.856, 0.238, -10.742], [-4.762, 2.923, -10.398], [-8.147, 5.217, -10.244], [-8.011, 3.23, -10.198], [-1.464, 5.218, -10.071], [-1.546, 3.3, -9.89], [-6.438, 2.591, -9.264], [-6.551, 0.644, -9.247], [-3.094, 0.65, -9.227], [-3.171, 2.591, -9.209], [-9.546, 0.69, -9.07], [-9.497, 2.618, -9.075], [-6.406, 5.196, -7.414], [-6.368, 3.234, -7.427], [-3.183, 5.192, -7.393], [-3.218, 3.236, -7.372], [-9.556, 5.204, -7.278], [-9.541, 3.255, -7.266], [-4.8, 0.633, -6.486], [-4.794, 2.594, -6.458], [-1.615, 0.641, -6.416], [-1.612, 2.598, -6.433], [-7.945, 0.645, -6.406], [-7.938, 2.596, -6.416], [-4.785, 0.004, -4.623], [-4.788, 3.234, -4.616], [-1.599, 0.0, -4.588], [-1.599, 3.24, -4.595], [-7.964, 0.001, -4.583], [-7.961, 3.241, -4.588], [-6.377, 2.599, -3.682], [-6.377, 0.642, -3.682], [-3.188, 2.599, -3.682], [-3.188, 0.642, -3.682], [0.0, 2.599, -3.682], [0.0, 0.642, -3.682], [-3.188, 0.002, -1.841], [-3.188, 3.239, -1.841], [0.0, 0.002, -1.841], [0.0, 3.239, -1.841], [-6.377, 0.002, -1.841], [-6.377, 3.239, -1.841], [-4.783, 2.599, -0.92], [-4.783, 0.642, -0.92], [-1.594, 2.599, -0.92], [-1.594, 0.642, -0.92], [-7.971, 2.599, -0.92], [-7.971, 0.642, -0.92], [-1.594, 0.002, 0.92], [-1.594, 3.239, 0.92], [-7.971, 0.002, 0.92], [-7.971, 3.239, 0.92], [-4.783, 0.002, 0.92], [-4.783, 3.239, 0.92], [-3.188, 2.599, 1.841], [-3.188, 0.642, 1.841], [0.0, 2.599, 1.841], [0.0, 0.642, 1.841], [-6.377, 2.599, 1.841], [-6.377, 0.642, 1.841], [0.0, 0.002, 3.682], [0.0, 3.239, 3.682], [-6.377, 0.002, 3.682], [-6.377, 3.239, 3.682], [-3.188, 0.002, 3.682], [-3.188, 3.239, 3.682], [-1.594, 2.6, 4.578], [-1.594, 0.65, 4.568], [-7.963, 2.602, 4.615], [-7.967, 0.642, 4.606], [-4.789, 2.602, 4.614], [-4.788, 0.642, 4.604], [-1.595, 5.199, 6.382], [-1.595, 3.25, 6.405], [-4.806, 5.202, 6.444], [-7.946, 5.203, 6.447], [-4.804, 3.242, 6.471], [-7.946, 3.242, 6.475], [-0.01, 0.66, 7.288], [-3.179, 0.657, 7.287], [-0.014, 2.612, 7.33], [-3.176, 2.608, 7.336], [-6.376, 0.633, 7.415], [-6.37, 2.595, 7.453], [-0.05, 5.212, 9.086], [-3.152, 5.202, 9.084], [-3.147, 3.258, 9.156], [-0.05, 3.267, 9.159], [-6.369, 5.219, 9.303], [-6.368, 3.244, 9.41], [-8.018, 0.657, 10.09], [-4.73, 0.649, 10.094], [-1.6, 0.618, 10.126], [-8.102, 2.598, 10.14], [-4.636, 2.605, 10.21], [-1.611, 2.62, 10.256], [-3.396, 0.3, 12.057], [-9.349, 0.291, 12.069], [-3.148, 2.907, 12.612], [-0.38, 2.904, 12.623], [-6.471, 2.922, 13.068], [-6.475, 0.317, 14.786], [-8.759, 1.662, 14.781], [-4.169, 4.238, 14.897], [-1.741, 2.983, 14.845], [-4.187, 1.62, 14.858], [-8.837, 4.203, 14.882], [-1.67, 0.382, 16.205], [-6.491, 2.936, 16.575], [-8.068, 0.346, 17.081], [-3.276, 2.949, 17.138], [-0.126, 2.951, 17.676], [-4.798, 0.345, 17.762], [-7.225, 4.253, 19.353], [-2.445, 1.643, 19.375], [-7.218, 1.656, 19.369], [-2.427, 4.254, 19.363], [-0.065, 0.353, 19.308], [-4.821, 2.944, 19.432], [-0.099, 2.951, 21.078], [-4.753, 0.35, 21.12], [-6.424, 2.955, 21.612], [-1.583, 0.352, 21.683], [-7.99, 0.353, 22.083], [-3.139, 2.948, 22.415]]}, "structure_relaxed_in_r2scan": {"lattice_angstrom": [[0.0, 5.194, 0.0], [-9.565, 0.0, 0.0], [4.257, 0.079, 38.687]], "species": ["Ir", "Ir", "Ir", "Ir", "Ir", "Ir", "La", "La", "Ir", "Ir", "La", "La", "N", "Ga", "N", "Ga", "N", "Ga", "N", "N", "Ga", "N", "Ga", "Ga", "N", "Ga", "N", "Ga", "N", "N", "Ga", "N", "Ga", "N", "Ga", "Ga", "N", "Ga", "N", "Ga", "N", "Ga", "N", "Ga", "N", "Ga", "N", "Ga", "N", "Ga", "N", "Ga", "N", "Ga", "N", "Ga", "N", "Ga", "N", "Ga", "N", "Ga", "N", "Ga", "N", "Ga", "N", "Ga", "N", "Ga", "N", "Ga", "N", "Ga", "N", "Ga", "N", "Ga", "N", "Ga", "N", "Ga", "N", "Ga", "N", "Ga", "Ga", "N", "N", "N", "N", "Ga", "Ga", "N", "Ga", "Ga", "Ga", "N", "N", "Ga", "N", "N", "N", "N", "Ga", "Ga", "Ga", "La", "La", "Ir", "Ir", "La", "Ir", "Ir", "Ir", "Ir", "Ir", "Ir", "La", "La", "Ir", "Ir", "La", "La", "Ir", "Ir", "Ir", "Ir", "Ir", "Ir", "La", "La", "Ir", "Ir", "La", "La"], "cartesian_positions_angstrom": [[-0.402, 1.526, -14.901], [-0.416, 4.143, -14.852], [-2.843, 2.829, -14.884], [-5.245, 4.128, -14.71], [-5.242, 1.532, -14.711], [-7.566, 0.25, -14.562], [-2.891, 0.232, -13.397], [-7.396, 2.89, -12.58], [-9.266, 0.287, -12.585], [-4.385, 2.843, -12.463], [-1.216, 2.819, -12.15], [-4.864, 0.253, -10.677], [-4.763, 2.942, -10.394], [-8.168, 5.229, -10.253], [-7.992, 3.244, -10.207], [-1.473, 5.245, -10.135], [-1.552, 3.302, -9.934], [-6.438, 2.609, -9.252], [-6.562, 0.659, -9.222], [-3.094, 0.658, -9.2], [-3.163, 2.601, -9.205], [-9.558, 0.688, -9.077], [-9.508, 2.621, -9.117], [-6.409, 5.203, -7.395], [-6.368, 3.244, -7.412], [-3.176, 5.197, -7.382], [-3.212, 3.243, -7.364], [-9.562, 5.203, -7.294], [-9.542, 3.255, -7.291], [-4.796, 0.641, -6.478], [-4.791, 2.598, -6.455], [-1.609, 0.646, -6.412], [-1.603, 2.599, -6.439], [-7.955, 0.648, -6.404], [-7.949, 2.596, -6.424], [-4.785, 0.005, -4.621], [-4.786, 3.238, -4.61], [-1.598, 0.0, -4.59], [-1.598, 3.24, -4.596], [-7.966, 0.0, -4.585], [-7.962, 3.242, -4.59], [-6.377, 2.599, -3.682], [-6.377, 0.642, -3.682], [-3.188, 2.599, -3.682], [-3.188, 0.642, -3.682], [0.0, 2.599, -3.682], [0.0, 0.642, -3.682], [-3.188, 0.002, -1.841], [-3.188, 3.239, -1.841], [0.0, 0.002, -1.841], [0.0, 3.239, -1.841], [-6.377, 0.002, -1.841], [-6.377, 3.239, -1.841], [-4.783, 2.599, -0.92], [-4.783, 0.642, -0.92], [-1.594, 2.599, -0.92], [-1.594, 0.642, -0.92], [-7.971, 2.599, -0.92], [-7.971, 0.642, -0.92], [-1.594, 0.002, 0.92], [-1.594, 3.239, 0.92], [-7.971, 0.002, 0.92], [-7.971, 3.239, 0.92], [-4.783, 0.002, 0.92], [-4.783, 3.239, 0.92], [-3.188, 2.599, 1.841], [-3.188, 0.642, 1.841], [0.0, 2.599, 1.841], [0.0, 0.642, 1.841], [-6.377, 2.599, 1.841], [-6.377, 0.642, 1.841], [0.0, 0.002, 3.682], [0.0, 3.239, 3.682], [-6.377, 0.002, 3.682], [-6.377, 3.239, 3.682], [-3.188, 0.002, 3.682], [-3.188, 3.239, 3.682], [-1.596, 2.598, 4.578], [-1.592, 0.649, 4.568], [-7.96, 2.599, 4.609], [-7.965, 0.642, 4.603], [-4.787, 2.6, 4.616], [-4.786, 0.642, 4.604], [-1.587, 5.194, 6.383], [-1.593, 3.247, 6.405], [-4.797, 5.199, 6.443], [-7.935, 5.198, 6.444], [-4.788, 3.24, 6.475], [-7.931, 3.239, 6.464], [0.002, 0.658, 7.284], [-3.17, 0.655, 7.283], [-0.002, 2.605, 7.306], [-3.168, 2.604, 7.36], [-6.366, 0.634, 7.409], [-6.355, 2.59, 7.446], [-0.035, 5.209, 9.086], [-3.155, 5.195, 9.074], [-3.14, 3.25, 9.187], [-0.025, 3.264, 9.123], [-6.345, 5.218, 9.302], [-6.357, 3.24, 9.377], [-8.003, 0.645, 10.102], [-4.712, 0.642, 10.091], [-1.589, 0.619, 10.105], [-8.073, 2.583, 10.076], [-4.651, 2.611, 10.285], [-1.567, 2.619, 10.227], [-3.316, 0.28, 12.01], [-9.34, 0.306, 12.086], [-3.411, 2.888, 12.758], [-0.659, 2.92, 12.626], [-6.635, 2.911, 13.166], [-6.652, 0.315, 14.904], [-8.986, 1.634, 14.816], [-4.368, 4.229, 14.844], [-1.903, 2.907, 14.883], [-4.365, 1.58, 14.84], [-9.0, 4.192, 14.844], [-1.85, 0.313, 16.243], [-6.627, 2.91, 16.607], [-8.236, 0.319, 17.072], [-3.447, 2.913, 17.131], [-0.282, 2.916, 17.674], [-4.987, 0.318, 17.812], [-7.395, 4.218, 19.356], [-2.603, 1.593, 19.321], [-7.415, 1.618, 19.384], [-2.612, 4.224, 19.352], [-0.23, 0.316, 19.344], [-4.977, 2.915, 19.429], [-0.268, 2.911, 21.062], [-4.895, 0.322, 21.128], [-6.58, 2.917, 21.6], [-1.738, 0.317, 21.662], [-8.166, 0.31, 22.063], [-3.304, 2.919, 22.408]]}}], "notes_on_the_results": {"notes": ["the search could add or remove atoms at the chemical potentials given, as if from a reservoir, and the interface energy includes what that gained; had the two crystals been their only source, with pure elements left over, the same cells would give 1.61 J/m², or less if those elements reacted in turn"]}, "run_times": ["structure search with the learned potential PET-MAD (136 atoms): 574 s on 16 vCPUs (AMD EPYC).", "r²SCAN relaxation in our DFT code (136 atoms): 472 s on 16 vCPUs (AMD EPYC).", "r²SCAN single point in our DFT code (136 atoms): 985 s on 16 vCPUs (AMD EPYC)."]}